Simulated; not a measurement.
{"formula": "Ni3Pb2Se2", "space_group": "R-3m", "property": "magnetic ordering temperature, exchange couplings and magnons", "method": {"name": "r²SCAN linear response, with a classical Monte Carlo", "program": "The DFT code and UppASD 6.0.2"}, "notes": ["The spins are turned slightly, with all the electrons free to relax, and the energy is mapped on E = −Σ J e·e over pairs of unit vectors, so a positive J favours parallel spins.", "The Curie–Weiss temperature is much rougher than an ordering temperature, and can have the wrong sign where couplings compete.", "A coupling's neighbours are the number of such pairs that an atom of its first site has, on average.", "The values leave out spin–orbit coupling."], "caution": "Some of these results are doubtful; see the notes after them.", "values": {"curie_temperature_K": 15, "mean_field_temperature_K": 19, "curie_weiss_temperature_K": 19, "model_keeps_the_order": true, "magnon_bandwidth_meV": 140, "spin_wave_stiffness_meV_Å2": 416, "exchange_stiffness_pJ_per_m": 0.4, "mean_spins_with_what_they_induce_μB": {"Ni": 0.1}, "chief_couplings": [{"pair": "Ni–Ni", "distance_Å": 2.83, "neighbours": 4, "J_meV": 0.74}, {"pair": "Ni–Ni", "distance_Å": 4.9, "neighbours": 4, "J_meV": -0.14}, {"pair": "Ni–Ni", "distance_Å": 5.05, "neighbours": 4, "J_meV": -0.06}, {"pair": "Ni–Ni", "distance_Å": 5.66, "neighbours": 2, "J_meV": 0.34}, {"pair": "Ni–Ni", "distance_Å": 5.66, "neighbours": 4, "J_meV": 0.05}, {"pair": "Ni–Ni", "distance_Å": 6.44, "neighbours": 8, "J_meV": 0.03}, {"pair": "Ni–Ni", "distance_Å": 8.09, "neighbours": 4, "J_meV": 0.11}, {"pair": "Ni–Ni", "distance_Å": 8.09, "neighbours": 2, "J_meV": 0.06}]}, "structure": {"cell": {"a": 5.657, "c": 14.326}, "sites": [["Ni", "9d", 0.5, 0, 0.5], ["Pb", "3a", 0, 0, 0], ["Pb", "3b", 0, 0, 0.5], ["Se", "6c", 0, 0, 0.2782]], "relaxed_in": "r²SCAN", "starting_structure": "a measured one from the Crystallography Open Database"}, "ground_state": {"method": "r²SCAN", "program": "dft", "energy_above_hull_meV_per_atom": 115, "magnetic_order": "ferromagnetic", "kind_of_order_is_decided_in_this_method": false}, "notes_on_the_results": {"notes": ["No d or f shell in it has a moment of over 0.25 μB, so the model takes the atoms with the largest moments for its spins. Such moments needn't act as rigid spins, so its temperatures may be far off.", "In this calculation it is a metal.", "All of one atom's couplings add up to: Ni +4.80 meV. The model fades them out between 12 and 24 Å, and each sum is of the faded ones, though the chief couplings are given whole.", "In the model this order is stable against every small turn, so no spiral, canting or other order lies lower.", "Moments this small change their size as they turn, which the model leaves out, so the temperatures may be wrong by a factor of two or more.", "The magnons are from linear spin-wave theory without anisotropy. Their stiffness is the geometric mean of three principal values that run from 160 to 660 meV Å². The higher magnons would be broadened by the electrons' spin flips. The model holds these small moments at a fixed size, so its magnons may be far off.", "The response is on a k-mesh of 729 points, with a smearing of 0.1 eV.", "A metal's distant couplings converge slowly. In our test on 142 metals of up to 16 atoms, by the force theorem, a k-mesh 1.5 times as fine, with the couplings faded out by 36 Å, changed the mean-field temperature by a median 1%. It changed those stiffnesses and magnon speeds that we would give as values by a median 3%, and one in ten by over 14%, and it reversed the order's stability against small turns in 9 of the metals.", "The remaining notes are on the crystal's structure and ground state.", "The gap with spin–orbit coupling isn't given, since it didn't pass our checks.", "The magnetic order is undecided, since the lowest states are too close to rank with confidence. DFT often gives a metal weak moments that the real one lacks, so this one's may not be real."]}, "run_times": {"this_property": ["r²SCAN single point (7 atoms, 5×5×5 k-mesh, spin-polarised, light settings): 8 s on 4 vCPUs (AMD EPYC).", "r²SCAN single point with exchange couplings (7 atoms, 9×9×9 k-mesh, spin-polarised): 4.5 min on 8 vCPUs (Intel Xeon).", "UppASD, classical Heisenberg Monte Carlo temperature scan with the model's ground state and spin waves (3 spins and 1,941 couplings per cell, supercells of some thousands of spins): 6.8 min on 2 vCPUs (AMD EPYC).", "Together these used 50 vCPU-minutes."]}}